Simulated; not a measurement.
{"formula": "Y5CoZn4", "space_group": "P4/mmm", "property": "magnetocrystalline anisotropy and orbital moments", "method": {"name": "r²SCAN with spin–orbit coupling, in the projected form, by second variation, summed by tetrahedra", "program": "dft", "known_error": "On 20 ferromagnetic metals in our tests, given their measured structures and orders, it had the measured easy direction for 16 and the anisotropy constant within a factor of two for 10, but another order can reverse its sign. r²SCAN has no unique form for spins that can tilt. On 60 random magnets with small cells, in the DFT code but with smearing, older PAW data and coarser k-meshes, the spin–orbit part in its multicollinear form, which we trust less, differed from the projected form's by a median of 21%, and had the other sign for 6. In the projected form, second variation came within 10% of self-consistent runs for 56 of the 58 of those that had both."}, "notes": ["The anisotropy is for 0 K, and includes the dipolar energy. We haven't tested the orbital moments against measurements.", "An element's sites are numbered as they come in the structure.", "The remaining notes are on the crystal's structure and ground state.", "r²SCAN can give a metal moments that are too large, or that the real one lacks, and can choose the wrong order."], "caution": "The crystal's structure or ground state is in some doubt; see the notes after the results.", "structure": {"cell": {"a": 3.526, "c": 17.733}, "sites": [["Y", "1a", 0, 0, 0], ["Y", "2g", 0, 0, 0.2029], ["Y", "2g", 0, 0, 0.4079], ["Co", "1d", 0.5, 0.5, 0.5], ["Zn", "2h", 0.5, 0.5, 0.1015], ["Zn", "2h", 0.5, 0.5, 0.3046]], "relaxed_in": "r²SCAN", "starting_structure": "a calculated one from the Alexandria database"}, "values": {"anisotropy_constant_MJ_per_m3": -0.065, "anisotropy_energy_meV_per_magnetic_atom": -0.089, "easy_plane_at_right_angles_to": "c", "direction_is_clear_of_the_k_point_error": true, "orbital_moments_μB": {"spins along c": {"Y3": -0.006, "Co": 0.061}, "spins along a": {"Y3": -0.007, "Co": 0.063}}}, "ground_state": {"method": "r²SCAN", "program": "dft", "energy_above_hull_meV_per_atom": 0, "magnetic_order": "antiferromagnetic", "kind_of_order_is_decided_in_this_method": false}, "notes_on_the_results": {"notes": ["In the calculated order, spins are parallel out to 17.63 Å, and opposed in all of the Co–Co pairs at 17.73 Å and in none at 17.98 Å. The real crystal's pattern can be another.", "Spin–orbit coupling is added to the collinear state by second variation. In r²SCAN the spin moments within atomic spheres are Y3 ±0.17, Co ±1.57, Zn2 ±0.04 μB.", "The spins lie in the plane at right angles to c. Along c they cost 0.089 meV per magnetic atom more, so K = −0.065 MJ/m³, to within about 0.003 from the k-points and how they are summed.", "In meV per magnetic atom, the energy along a less that along c is made of −0.090 from spin–orbit coupling in second variation with smearing, +0.008 from removing the smearing and −0.007 from the dipolar fields between the atoms (without a sample's shape). Half the change in each element's spin–orbit energy is Y −0.095, Co −0.009, Zn +0.015. That splits what two elements cause together equally between them, and would add up to the first part if second order were exact.", "Orbital moments are means over a site's atoms, projected on orthogonalised (Löwdin) atomic orbitals, in second variation, and positive where parallel to the atom's spin.", "The dipolar part is summed over the spin density of the run without spin–orbit coupling. It leaves out each atom's field on itself, taking an atom to be all the points that lie nearest to it. With touching spheres as the atoms, it would be −0.006 meV per magnetic atom, in place of −0.007.", "In its projected form, r²SCAN sees the spin density only along the direction that is being tested, so a tilt of the spins away from that direction has no exchange field.", "The finest k-mesh has 1,296 points. The directions' energies are summed on it by tetrahedra, which have no smearing but converge more slowly with the k-mesh. The density, the spin and orbital moments and the elements' shares have a Gaussian smearing of 0.1 eV. The PAW data and the cutoff, of 561 eV, are the defaults of the DFT code.", "The remaining notes are on the crystal's structure and ground state.", "The magnetic order is undecided, since the lowest states are too close to rank with confidence."]}, "run_times": {"this_property": ["r²SCAN single point (20 atoms, 162 k-points, spin-polarised): 79 s on 8 vCPUs (Intel Xeon).", "NumPy and SciPy, dipolar sum over the spin density: 19 s on 8 vCPUs (Intel Xeon).", "r²SCAN single point with force-theorem magnetic anisotropy, continued from the converged state, 2 runs (20 atoms, 162 k-points, spin-polarised): 2.9 min and 8.8 min (1,296-point k-mesh for the non-self-consistent bands) on 8 vCPUs (Intel Xeon).", "Together these used 1.8 vCPU-hours."]}}